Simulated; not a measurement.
{"formula": "Ho(TeO3)Cl", "space_group": "Pnma", "property": "dielectric response", "method": {"name": "r²SCAN perturbation theory, at 0 K", "program": "our DFT code", "known_error": "In our tests against measurements, in r²SCAN, electronic permittivities of main-group and closed-shell compounds were typically 4% too high (65 crystals), and static ones under 20 were 4% off (85, mostly measured at room temperature); in oxides with 4f in the core, three electronic ones were within 7% and four static ones under 30 were 1 to 22% off."}, "notes": ["The indices and the reflectance, at normal incidence, hold well below the gap and above the vibrations, and the polarisability is by Clausius and Mossotti's relation. A single permittivity is a mean over directions, and the single index and the reflectance follow from the mean electronic permittivity. The principal indices are listed lowest first, and the birefringence is their spread.", "Tensors have x along a and y in the plane of a and b, and a Born tensor is that of the atom at its site's listed position, with a row for each direction of the field. An element's sites are numbered in the structure's order.", "The listed frequencies are harmonic, at Γ and transverse, with each degenerate set given once. Stability away from Γ wasn't calculated.", "The values leave out spin–orbit coupling.", "The remaining notes are on the crystal's structure and ground state.", "Ho is calculated as trivalent, with its 4f electrons held in the core, so their moment and levels are left out. Its PAW file is pslibrary's, regenerated with an added f projector that was set by agreement with VASP.", "The gap in r²SCAN is usually too narrow, but the 4f levels that are left out, above all Pr's and Tb's, can really lie inside a wide gap, and make the real one narrower still.", "The ground state's values with spin–orbit coupling are our DFT code's without it, plus the changes that VASP finds in r²SCAN, since our DFT code can't add it with our PAW files that hold 4f electrons in the core."], "structure": {"cell": {"a": 7.381, "b": 6.936, "c": 9.04}, "sites": [["Ho", "4c", 0.0914, 0.25, 0.0362], ["Te", "4c", 0.1857, 0.25, 0.6306], ["Cl", "4c", 0.4239, 0.25, 0.1904], ["O", "4c", 0.2407, 0.25, 0.8299], ["O", "8d", 0.143, 0.5663, 0.0667]], "relaxed_in": "r²SCAN", "starting_structure": "a measured one from the Crystallography Open Database"}, "values": {"static_permittivity": 9.55, "electronic_permittivity": 3.41, "ionic_permittivity": 6.15, "refractive_index": 1.85, "principal_refractive_indices": [1.796, 1.855, 1.884], "birefringence": 0.088, "reflectance_below_the_gap": 0.088, "electronic_polarisability_Å3_per_formula_unit": 12.3, "static_permittivity_tensor": [[8.12, 0, 0], [0, 11.5, 0], [0, 0, 9.09]], "electronic_permittivity_tensor": [[3.23, 0, 0], [0, 3.44, 0], [0, 0, 3.55]], "born_charges_e": [{"site": "Ho", "mean": 4.09, "tensor": [[3.72, 0, -0.17], [0, 4.21, 0], [-0.21, 0, 4.34]]}, {"site": "Te", "mean": 3.21, "tensor": [[2.83, 0, -0.57], [0, 3.27, 0], [-0.54, 0, 3.52]]}, {"site": "Cl", "mean": -1.36, "tensor": [[-1.38, 0, -0.44], [0, -1.06, 0], [-0.44, 0, -1.65]]}, {"site": "O1", "mean": -1.94, "tensor": [[-1.38, 0, 0.81], [0, -0.86, 0], [0.12, 0, -3.59]]}, {"site": "O2", "mean": -1.99, "tensor": [[-1.9, -0.26, -0.4], [-0.77, -2.78, -0.26], [-0.8, -0.49, -1.3]]}], "infrared_active_frequencies_cm-1": [59, 65, 74, 84, 96, 98, 129, 140, 149, 186, 196, 207, 212, 238, 252, 300, 308, 380, 395, 489, 495, 657, 713, 764, 807, 820], "permittivity_that_each_adds": [0.27, 0.21, 0.5, 1.49, 0.13, 0.04, 0.18, 0.05, 0.32, 0.43, 0.49, 0.04, 0.46, 0.1, 0.05, 0.01, 0.31, 0.27, 0.0, 0.11, 0.03, 0.32, 0.23, 0.03, 0.01, 0.04], "other_optical_frequencies_cm-1": [31, 59, 59, 68, 73, 77, 81, 88, 89, 95, 98, 113, 113, 128, 134, 139, 149, 168, 176, 178, 191, 197, 205, 218, 222, 236, 248, 271, 273, 314, 336, 339, 372, 400, 464, 477, 657, 705, 707, 738, 813, 821, 833], "highest_polar_longitudinal_frequency_cm-1": 851}, "ground_state": {"method": "r²SCAN", "program": "our DFT code", "energy_above_hull_meV_per_atom": 0, "magnetic_order_without_4f_moments": "none"}, "notes_on_the_results": {"notes": ["Of the 6.15 that the ions add to the mean permittivity, 1.49 comes from the vibration at 84 cm⁻¹ (kinetic energy 49% O, 33% Cl and 18% Te), 0.50 from that at 74 cm⁻¹ (52% Te, 21% Ho and 19% Cl) and 0.49 from that at 196 cm⁻¹ (37% Cl, 35% Ho and 23% Te). The lowest vibration that adds 0.1 or more is at 59 cm⁻¹ (52% Ho, 28% Te and 16% O), and adds 0.27. The polar vibrations' mean frequency, weighted by what each adds and taken over inverse squares, is 108 cm⁻¹.", "The lowest optical vibration's kinetic energy is 53% Te, 30% Ho and 10% O, and the highest one's 95% O.", "The structure's symmetry forbids piezoelectricity."]}, "run_times": {"this_property": ["Our DFT code, r²SCAN DFPT Γ-point phonons, permittivity and Born charges with their ground state (24 atoms, 24 k-points, 96-point k-mesh for the field's response in a reduced basis): 11 min on 16 vCPUs (AMD EPYC)."]}}